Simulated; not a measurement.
{"material": "amorphous SiO₂/largely crystalline HfO₂ with an oxide layer of 75% Al and 25% Ac", "family": "dipole layers between amorphous silica and largely crystalline hafnia", "design": {"dopant": "Ac", "codopant": "Al", "share": 75}, "added_cations_1e14_per_cm2": {"Ac": 1.81, "Al": 5.44}, "method": "Learned potentials made this structure. NEP89 quenched the two films, and PET-MAD relaxed them, and then, with every mass set to 25 u, melted the middle of the stack at 5000 K, held it at 3200 K for 4.5 ps, cooled it to 1400 K in 9 ps and then to 100 K, and relaxed it. r²SCAN at 500 eV (PAW, Γ point, dipole correction) then relaxed it for up to 12 steps, towards 0.12 eV/Å. Atoms tagged 0 stayed where the potentials put them, and those tagged 2 moved as one body. The undoped stacks' and crystalline oxides' values were calculated beforehand in the DFT code, with the same PAW files. A threshold shift is the vacuum step of a blank, which is the same stack with a layer of HfO₂, less this stack's.", "check_against_measurements": "This method missed its check: for six elements, differences between mean shifts were 0.32 V off, where 0.25 was allowed and predicting no change gives 0.44. That supports a large change's direction, and not its size. The other quantities are unchecked. No measured shift was compared for Ac. Measured with Al alone, in other stacks: +40 mV for each 10¹⁴/cm² (Suarez-Segovia et al., IEEE Electron Device Letters), and +0.12 V for 0.56 nm of its oxide (Zheng et al., IEEE Transactions on Electron Devices, 2022).", "limits": "There is no silicon channel, gate metal or fixed charge, and the layer was put at the interface by hand. The potentials have no explicit long-range electrostatics. PET-MAD's energies favour large dipoles more than r²SCAN's do, so it probably exaggerates differences between layers. The slab's free faces can set its gap. The melt's height is fixed by an assumed volume for each oxide, which the added thickness mostly repeats.", "note": "This is one small glass. Its step scatters from glass to glass by 0.6 to 1.2 V, depending on the layer, so only the mean of many is a prediction. A state's shares are as the DFT code divides it among the atoms, and another division would give other shares.", "zero_of_the_shifts": "The blank only adds HfO₂ to HfO₂, which should shift nothing, yet its vacuum step lies 0.26 ± 0.05 V from that of the stack with no layer, for an unknown cause. So the zero of these shifts is unsure by about that much, and those from the blank were mostly more negative than the measured ones. This layer's mean shift is negative from the blank and positive from the stack with no layer, so the calculation doesn't show which way it moves a threshold.", "threshold_shift_of_all_cells_V": {"mean": -0.082, "standard_error": 0.082, "cells": 128, "mean_from_the_stack_with_no_layer": 0.183}, "r2SCAN": {"vacuum_step_hafnia_less_silica_eV": -1.375, "slab_gap_eV": 4.086, "highest_filled_state_shares": {"O": 0.96, "Si": 0.01, "Hf": 0.02, "Al": 0.01, "Ac": 0.01}, "lowest_empty_state_shares": {"O": 0.49, "Si": 0.0, "Hf": 0.47, "Al": 0.02, "Ac": 0.02}, "threshold_shift_V": -0.447, "largest_force_left_eV_per_angstrom": 0.097, "dopants": {"Ac": {"effective_coordination_number": 5.54, "oxygen_bond_angstrom": 2.517, "share_of_its_oxygens_on_Si": 0.33, "share_of_its_oxygens_on_Hf": 0.5}, "Al": {"effective_coordination_number": 4.11, "oxygen_bond_angstrom": 1.777, "share_of_its_oxygens_on_Si": 0.38, "share_of_its_oxygens_on_Hf": 0.57}}, "Si_O_Si_bridges": 43, "oxygens_on_one_Si": 10, "O_O_bonds": 0}, "structure_from_the_learned_potentials": {"cell_angstrom": [10.5, 10.5, 29.0], "elements": "O O Si O O O O O O Si Si Si Si O O Si O Si O O O Si Si O O Si O O Si O O O O Si O Si Si O O Si O O O O O O O O Si O O O Si O O O O Si Si Si Si O Si Si O O O O O Si O O Hf O O Hf O Hf Hf O O O Hf Hf O O Hf O Hf O Hf O O O Hf O Hf O O O O O Hf O O O O O O O O O O O O O O O O Hf O O Hf Hf O O O Hf O O Hf Hf O O O Hf O O Hf Hf O Hf Hf Hf O O Al O O O O Ac Ac Al O Al Al O Al O O O O Al", "tags": "11001001010010001110111011101010100111100110100101100101011000010011101021212121212121112222221211111221222211121111211111121122221122221221212211111111111111111111", "positions_angstrom": [[1.159, 3.14, 12.772], [4.43, 8.681, 9.992], [0.344, 5.976, 6.327], [9.718, 9.804, 5.515], [7.052, 3.357, 10.396], [4.152, 6.838, 8.013], [7.251, 0.693, 5.399], [8.915, 5.215, 11.166], [0.529, 8.757, 7.634], [7.112, 9.277, 11.344], [0.458, 9.596, 9.006], [3.5, 6.407, 6.586], [3.757, 5.639, 11.265], [6.832, 5.11, 6.877], [0.654, 3.058, 8.058], [5.507, 4.121, 6.745], [6.919, 10.125, 9.946], [9.823, 9.147, 11.744], [7.384, 5.425, 9.109], [6.113, 8.684, 8.019], [1.732, 2.102, 10.408], [6.112, 4.394, 9.507], [8.427, 6.616, 11.914], [4.323, 5.068, 6.13], [6.024, 9.43, 12.542], [5.517, 9.532, 14.09], [6.003, 2.465, 13.032], [5.189, 3.599, 8.253], [0.496, 2.126, 9.376], [5.562, 2.706, 5.873], [2.828, 6.861, 10.711], [8.28, 10.356, 7.603], [0.446, 9.934, 12.634], [6.818, 10.139, 8.286], [4.544, 0.043, 5.483], [2.305, 2.936, 11.683], [4.563, 1.962, 13.581], [8.437, 9.905, 12.105], [1.795, 9.13, 9.837], [5.759, 1.071, 6.036], [3.595, 9.379, 7.634], [1.883, 7.808, 14.075], [7.259, 3.976, 14.852], [9.48, 6.137, 7.256], [2.866, 4.306, 11.099], [8.721, 3.647, 7.607], [3.735, 7.748, 5.624], [3.108, 9.197, 12.128], [0.486, 8.895, 6.0], [9.681, 2.695, 10.232], [9.768, 7.568, 12.16], [1.92, 6.02, 6.804], [4.563, 8.34, 8.438], [8.537, 3.051, 12.581], [1.916, 9.595, 5.555], [5.118, 5.281, 10.421], [0.292, 7.362, 5.43], [2.98, 8.484, 10.708], [7.404, 2.807, 13.747], [8.717, 0.44, 6.131], [3.476, 9.358, 6.005], [0.119, 4.393, 5.848], [10.071, 3.192, 6.842], [8.556, 3.618, 11.015], [9.642, 1.796, 6.13], [0.574, 0.648, 8.63], [1.512, 10.046, 17.477], [3.48, 2.038, 12.399], [8.04, 1.511, 14.512], [8.234, 5.179, 7.744], [9.828, 9.284, 10.11], [5.866, 0.78, 7.633], [6.534, 5.712, 22.074], [1.44, 2.313, 16.286], [4.785, 6.825, 21.783], [5.159, 2.536, 16.667], [6.532, 4.339, 23.546], [4.725, 4.628, 19.329], [1.286, 3.048, 23.174], [5.102, 2.727, 18.829], [3.036, 4.339, 23.545], [3.856, 1.142, 17.167], [8.285, 8.298, 23.17], [4.748, 0.722, 19.116], [1.287, 9.553, 21.587], [4.982, 9.428, 18.401], [8.362, 4.958, 19.165], [1.87, 0.031, 14.806], [3.033, 5.712, 22.071], [3.034, 9.589, 23.546], [10.035, 0.465, 22.07], [10.034, 4.341, 23.547], [3.035, 1.898, 23.601], [6.535, 7.148, 23.599], [1.319, 6.326, 19.199], [1.286, 4.303, 21.59], [2.039, 4.619, 16.364], [0.029, 8.083, 19.178], [2.974, 0.404, 19.942], [6.737, 1.366, 17.088], [8.126, 6.957, 18.317], [8.283, 4.303, 21.591], [8.285, 3.048, 23.174], [1.587, 6.475, 17.246], [10.035, 1.9, 23.598], [3.034, 7.148, 23.596], [4.785, 1.576, 21.783], [10.035, 7.151, 23.598], [7.97, 9.571, 18.188], [6.582, 7.977, 20.242], [9.004, 9.532, 15.864], [8.283, 9.553, 21.586], [9.251, 1.419, 16.976], [9.921, 0.175, 19.843], [6.623, 9.605, 15.332], [4.379, 4.394, 17.182], [8.284, 6.827, 21.782], [6.508, 5.207, 19.906], [8.865, 6.894, 15.628], [8.348, 1.093, 18.875], [2.588, 8.052, 19.574], [9.059, 2.957, 19.138], [1.312, 9.655, 19.421], [6.534, 0.462, 22.073], [6.628, 0.712, 19.94], [6.364, 6.498, 15.917], [10.034, 9.591, 23.54], [1.286, 8.298, 23.17], [4.784, 9.55, 21.589], [1.286, 1.58, 21.783], [8.427, 8.408, 19.707], [10.1, 3.254, 17.262], [4.786, 4.301, 21.588], [6.535, 1.898, 23.599], [6.535, 9.589, 23.545], [4.785, 8.296, 23.172], [3.057, 5.509, 19.968], [8.284, 1.579, 21.782], [3.034, 0.462, 22.074], [7.636, 8.102, 16.595], [1.284, 6.828, 21.781], [4.718, 8.016, 19.669], [10.034, 5.713, 22.074], [4.786, 3.047, 23.172], [0.292, 4.379, 15.589], [4.84, 6.558, 18.278], [4.813, 6.061, 16.579], [4.543, 8.34, 14.49], [7.443, 7.677, 11.092], [8.584, 4.539, 17.254], [4.076, 5.999, 12.787], [0.066, 1.705, 14.053], [0.454, 8.168, 15.935], [3.494, 7.038, 14.03], [4.723, 0.462, 14.171], [1.993, 9.431, 13.396], [2.257, 0.75, 16.426], [10.026, 5.689, 19.954], [7.892, 0.466, 15.938], [7.726, 6.179, 13.274], [3.443, 6.0, 15.48], [1.201, 4.231, 18.174], [4.217, 2.84, 14.914], [7.69, 5.704, 14.938]]}, "structure_after_r2SCAN": {"cell_angstrom": [10.5, 10.5, 29.0], "elements": "O O Si O O O O O O Si Si Si Si O O Si O Si O O O Si Si O O Si O O Si O O O O Si O Si Si O O Si O O O O O O O O Si O O O Si O O O O Si Si Si Si O Si Si O O O O O Si O O Hf O O Hf O Hf Hf O O O Hf Hf O O Hf O Hf O Hf O O O Hf O Hf O O O O O Hf O O O O O O O O O O O O O O O O Hf O O Hf Hf O O O Hf O O Hf Hf O O O Hf O O Hf Hf O Hf Hf Hf O O Al O O O O Ac Ac Al O Al Al O Al O O O O Al", "tags": "11001001010010001110111011101010100111100110100101100101011000010011101021212121212121112222221211111221222211121111211111121122221122221221212211111111111111111111", "positions_angstrom": [[1.336, 3.176, 12.879], [4.408, 8.656, 9.992], [0.344, 5.976, 6.327], [9.718, 9.804, 5.515], [6.96, 3.281, 10.361], [4.152, 6.838, 8.013], [7.251, 0.693, 5.399], [8.839, 5.061, 11.168], [0.529, 8.757, 7.634], [6.986, 9.142, 11.27], [0.458, 9.596, 9.006], [3.5, 6.407, 6.586], [3.711, 5.539, 11.182], [6.832, 5.11, 6.877], [0.654, 3.058, 8.058], [5.507, 4.121, 6.745], [6.86, 10.106, 9.938], [9.689, 8.99, 11.649], [7.385, 5.386, 9.113], [6.113, 8.684, 8.019], [1.577, 2.051, 10.478], [6.092, 4.374, 9.487], [8.257, 6.482, 11.806], [4.323, 5.068, 6.13], [5.871, 9.185, 12.442], [5.264, 9.232, 13.954], [5.988, 1.978, 12.878], [5.189, 3.599, 8.253], [0.442, 2.109, 9.358], [5.562, 2.706, 5.873], [2.812, 6.808, 10.685], [8.28, 10.356, 7.603], [0.331, 9.735, 12.52], [6.818, 10.139, 8.286], [4.544, 0.043, 5.483], [2.317, 2.9, 11.65], [4.493, 1.661, 13.408], [8.311, 9.738, 12.048], [1.781, 9.098, 9.818], [5.759, 1.071, 6.036], [3.595, 9.379, 7.634], [1.677, 7.493, 13.847], [7.061, 3.7, 14.589], [9.48, 6.137, 7.256], [2.85, 4.204, 10.892], [8.721, 3.647, 7.607], [3.735, 7.748, 5.624], [3.029, 9.135, 12.11], [0.486, 8.895, 6.0], [9.574, 2.609, 10.138], [9.607, 7.413, 12.075], [1.92, 6.02, 6.804], [4.563, 8.34, 8.438], [8.473, 2.786, 12.477], [1.916, 9.595, 5.555], [5.112, 5.281, 10.381], [0.292, 7.362, 5.43], [2.954, 8.434, 10.688], [7.326, 2.463, 13.617], [8.717, 0.44, 6.131], [3.476, 9.358, 6.005], [0.119, 4.393, 5.848], [10.071, 3.192, 6.842], [8.466, 3.483, 10.97], [9.642, 1.796, 6.13], [0.574, 0.648, 8.63], [1.108, 9.584, 17.357], [3.49, 1.894, 12.185], [8.019, 1.242, 14.454], [8.234, 5.179, 7.744], [9.776, 9.2, 10.031], [5.866, 0.78, 7.633], [6.042, 5.135, 21.918], [1.191, 1.904, 16.234], [4.293, 6.248, 21.627], [4.81, 2.013, 16.534], [6.04, 3.762, 23.39], [4.246, 4.106, 19.158], [0.794, 2.471, 23.018], [4.656, 2.207, 18.676], [2.544, 3.762, 23.389], [3.525, 0.602, 17.007], [7.793, 7.721, 23.014], [4.265, 0.209, 18.994], [0.796, 8.976, 21.431], [4.497, 8.913, 18.273], [7.887, 4.469, 18.996], [1.616, -0.324, 14.731], [2.542, 5.135, 21.915], [2.542, 9.012, 23.39], [9.543, -0.112, 21.914], [9.543, 3.764, 23.39], [2.543, 1.321, 23.444], [6.043, 6.571, 23.443], [0.843, 5.821, 19.038], [0.794, 3.726, 21.434], [1.653, 4.18, 16.232], [-0.439, 7.561, 18.983], [2.486, -0.12, 19.802], [6.464, 0.969, 16.917], [7.634, 6.452, 18.174], [7.791, 3.726, 21.435], [7.793, 2.471, 23.017], [1.155, 6.006, 17.09], [9.543, 1.323, 23.442], [2.542, 6.571, 23.44], [4.293, 1.0, 21.627], [9.543, 6.574, 23.442], [7.503, 9.085, 18.07], [6.1, 7.445, 20.115], [8.696, 9.076, 15.799], [7.791, 8.976, 21.43], [8.967, 0.89, 16.966], [9.457, -0.358, 19.723], [6.376, 9.297, 15.175], [3.98, 3.887, 17.008], [7.792, 6.251, 21.626], [6.025, 4.653, 19.755], [8.511, 6.473, 15.534], [7.908, 0.616, 18.762], [2.116, 7.526, 19.44], [8.629, 2.47, 19.028], [0.831, 9.121, 19.265], [6.042, -0.115, 21.917], [6.144, 0.187, 19.79], [5.975, 6.101, 15.734], [9.542, 9.014, 23.383], [0.794, 7.721, 23.014], [4.292, 8.973, 21.433], [0.794, 1.003, 21.627], [7.944, 7.878, 19.542], [9.72, 2.766, 17.179], [4.294, 3.724, 21.432], [6.044, 1.321, 23.443], [6.043, 9.012, 23.389], [4.293, 7.719, 23.016], [2.586, 4.984, 19.815], [7.792, 1.002, 21.626], [2.542, -0.114, 21.918], [7.272, 7.71, 16.44], [0.792, 6.251, 21.625], [4.246, 7.48, 19.51], [9.542, 5.136, 21.918], [4.294, 2.47, 23.016], [-0.086, 3.844, 15.453], [4.404, 6.028, 18.122], [4.46, 5.556, 16.419], [4.293, 8.04, 14.365], [7.341, 7.564, 10.931], [8.199, 4.026, 17.123], [3.975, 5.727, 12.741], [0.04, 1.57, 13.852], [0.152, 7.737, 15.707], [3.256, 6.705, 13.953], [4.48, 0.166, 14.043], [1.825, 9.154, 13.31], [1.894, 0.292, 16.357], [9.547, 5.171, 19.806], [7.7, 0.083, 15.787], [7.438, 6.065, 13.106], [3.067, 5.614, 15.355], [0.793, 3.785, 18.057], [4.156, 2.549, 14.729], [7.331, 5.415, 14.707]]}, "run_times": ["melt and quench of 2 cells with the learned potential PET-MAD, 64 runs (164 atoms): 2,962 to 7,570 s each on 4 vCPUs (AMD EPYC).", "r²SCAN relaxation, 128 runs (164 atoms): 256 to 1,338 s each on 16 vCPUs (AMD EPYC, Intel Xeon).", "HSE06 single point, 4 runs (164 atoms): 573 to 1,251 s each on 16 vCPUs (AMD EPYC, Intel Xeon)."]}